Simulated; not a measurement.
{"formula": "Fe15Ir", "space_group": "Pm-3m", "property": "phonon spectrum", "method": {"name": "harmonic phonons by finite displacements in r²SCAN", "program": "The DFT code for the forces and phonopy 4.13 for the interpolation, with our own scripts for the force constants and sums", "known_error": "In our tests on crystals that r²SCAN makes magnetic metals, the highest optical frequency at Γ, without any longitudinal shift, was typically 4% from the measured one and at worst 19% (12 crystals), but it gave a stable ferromagnet (hcp Co) a large imaginary mode in two programs."}, "notes": ["The force constants are from frozen waves at 4 distinct wavevectors, on a superlattice that is at least 11 Å across.", "The electrons are smeared by 0.15 eV, which weakens any anomaly that comes from the Fermi surface.", "The sums over the modes are given whether or not the crystal survives to each temperature, and leave out anharmonicity, thermal expansion, the electrons' part and the spins' part.", "The k-points can move a metal's low modes far: in our tests a denser mesh raised one by half in one metal, and made a large imaginary one real in another.", "An instability that the Fermi surface causes between the calculated wavevectors could be missed, as could a weak one to a uniform strain.", "The Debye temperature is that of a Debye spectrum with the same mean frequency, and can lie far from the usual one, which rests on the sound waves.", "The dispersion's lines are in the reciprocal axes of the conventional cell, and run from Γ up to the wave that doubles the primitive cell. A point with * is interpolated, which is least sure for the lowest branches, and can make a real mode imaginary.", "The values leave out spin–orbit coupling.", "The remaining notes are on the crystal's structure and ground state.", "r²SCAN can give a metal moments that are too large, or that the real one lacks, and can choose the wrong order."], "values": {"has_imaginary_modes": false, "highest_frequency_cm-1": 306, "optical_frequencies_at_gamma_cm-1": [137, 137, 137, 158, 158, 158, 185, 185, 185, 185, 185, 185, 192, 192, 192, 207, 207, 207, 218, 218, 218, 233, 233, 237, 237, 237, 238, 244, 244, 244, 244, 244, 247, 247, 247, 279, 294, 294, 294, 295, 295, 295, 306, 306, 306], "frequencies_at_zone_boundary_cm-1": {"X": [87, 87, 99, 99, 122, 150, 151, 152, 152, 157, 164, 174, 174, 175, 175, 190, 194, 194, 204, 204, 204, 207, 212, 216, 217, 220, 220, 222, 230, 247, 262, 262, 264, 264, 270, 271, 273, 273, 274, 274, 277, 278, 279, 279, 280, 293, 293, 306], "M": [89, 89, 101, 106, 109, 139, 147, 147, 151, 151, 165, 170, 172, 172, 178, 180, 200, 205, 205, 207, 207, 207, 212, 214, 214, 217, 221, 224, 231, 231, 234, 241, 245, 262, 265, 265, 283, 283, 285, 285, 287, 290, 290, 292, 294, 296, 300, 300], "R": [118, 118, 118, 146, 146, 146, 146, 146, 151, 151, 151, 157, 157, 161, 161, 161, 179, 179, 179, 192, 194, 194, 194, 225, 245, 245, 245, 246, 246, 246, 246, 258, 258, 258, 266, 266, 266, 268, 268, 268, 271, 271, 272, 277, 277, 289, 289, 289]}, "dispersion_cm-1": {"(ζ, 0, 0)": {"ζ = 0": [0, 0, 0, 137, 137, 137, 158, 158, 158, 185, 185, 185, 185, 185, 185, 192, 192, 192, 207, 207, 207, 218, 218, 218, 233, 233, 237, 237, 237, 238, 243, 243, 244, 244, 244, 247, 247, 247, 279, 294, 294, 294, 295, 295, 295, 306, 306, 306], "ζ = 1/4*": [46, 46, 71, 131, 131, 137, 156, 157, 157, 163, 163, 178, 186, 186, 187, 191, 191, 192, 201, 208, 208, 209, 216, 227, 227, 229, 229, 230, 236, 236, 236, 247, 250, 250, 256, 259, 264, 264, 278, 287, 287, 288, 289, 289, 290, 301, 301, 306], "ζ = 1/2": [87, 87, 99, 99, 122, 150, 151, 152, 152, 157, 164, 174, 174, 175, 175, 190, 194, 194, 204, 204, 204, 207, 212, 216, 217, 220, 220, 222, 230, 247, 262, 262, 264, 264, 270, 271, 273, 273, 274, 274, 277, 278, 279, 279, 280, 293, 293, 306]}, "(ζ, ζ, 0)": {"ζ = 0": [0, 0, 0, 137, 137, 137, 158, 158, 158, 185, 185, 185, 185, 185, 185, 192, 192, 192, 207, 207, 207, 218, 218, 218, 233, 233, 237, 237, 237, 238, 243, 243, 244, 244, 244, 247, 247, 247, 279, 294, 294, 294, 295, 295, 295, 306, 306, 306], "ζ = 1/4*": [36, 66, 108, 128, 132, 132, 141, 156, 158, 159, 165, 166, 167, 181, 188, 193, 194, 196, 203, 203, 207, 216, 216, 220, 220, 223, 225, 231, 234, 237, 238, 244, 249, 260, 264, 267, 269, 272, 274, 276, 285, 286, 287, 288, 295, 298, 302, 303], "ζ = 1/2": [89, 89, 101, 106, 109, 139, 147, 147, 151, 151, 165, 170, 172, 172, 178, 180, 200, 205, 205, 207, 207, 207, 212, 214, 214, 217, 221, 224, 231, 231, 234, 241, 245, 262, 265, 265, 283, 283, 285, 285, 287, 290, 290, 292, 294, 296, 300, 300]}, "(ζ, ζ, ζ)": {"ζ = 0": [0, 0, 0, 137, 137, 137, 158, 158, 158, 185, 185, 185, 185, 185, 185, 192, 192, 192, 207, 207, 207, 218, 218, 218, 233, 233, 237, 237, 237, 238, 243, 243, 244, 244, 244, 247, 247, 247, 279, 294, 294, 294, 295, 295, 295, 306, 306, 306], "ζ = 1/4*": [65, 65, 114, 132, 132, 139, 139, 146, 156, 160, 162, 162, 174, 174, 177, 187, 191, 191, 202, 202, 205, 207, 207, 216, 230, 232, 232, 237, 237, 240, 241, 241, 248, 257, 257, 257, 276, 276, 278, 282, 282, 283, 286, 290, 290, 299, 299, 299], "ζ = 1/2": [118, 118, 118, 146, 146, 146, 146, 146, 151, 151, 151, 157, 157, 161, 161, 161, 179, 179, 179, 192, 194, 194, 194, 225, 245, 245, 245, 246, 246, 246, 246, 258, 258, 258, 266, 266, 266, 268, 268, 268, 271, 271, 272, 277, 277, 289, 289, 289]}}, "density_of_states": {"bin_width_cm-1": 20, "percent_of_modes": [0, 0, 1, 1, 2, 3, 5, 7, 10, 11, 9, 11, 10, 11, 15, 2]}, "mean_frequency_cm-1": 214, "mean_frequency_by_element_cm-1": {"Fe": 218, "Ir": 141}, "debye_temperature_of_the_mean_frequency_K": 410, "widest_gap_cm-1": 0, "zero_point_energy_meV_per_atom": 39.7, "vibrational_free_energy_meV_per_atom": {"50 K": 40, "100 K": 38, "200 K": 25, "298 K": 2, "600 K": -110, "1000 K": -318}, "vibrational_entropy_J_per_K_mol_atoms": {"50 K": 1.2, "100 K": 6.4, "200 K": 18.0, "298 K": 26.7, "600 K": 43.2, "1000 K": 55.8}, "isochoric_heat_capacity_J_per_K_mol_atoms": {"50 K": 3.4, "100 K": 12.3, "200 K": 20.4, "298 K": 22.7, "600 K": 24.4, "1000 K": 24.7}, "isochoric_specific_heat_at_298_K_J_per_g_K": 0.353, "mean_on_site_force_constant_N_per_m": {"Fe": 168, "Ir": 261}, "rms_displacement_along_one_axis_at_298_K_Å": {"Fe": 0.07, "Ir": 0.06}, "rms_displacement_along_one_axis_at_0_K_Å": {"Fe": 0.039, "Ir": 0.027}}, "structure": {"cell": {"a": 5.762}, "sites": [["Fe", "1a", 0, 0, 0], ["Fe", "3c", 0, 0.5, 0.5], ["Fe", "3d", 0.5, 0, 0], ["Fe", "8g", 0.2468, 0.2468, 0.2468], ["Ir", "1b", 0.5, 0.5, 0.5]], "relaxed_in": "r²SCAN", "starting_structure": "a calculated one, made by putting other elements into a structure from the Materials Project or the Crystallography Open Database and relaxing it with the learned potential PET-OMat"}, "ground_state": {"method": "r²SCAN", "program": "dft", "energy_above_hull_meV_per_atom": 0, "magnetic_order": "ferromagnetic"}, "notes_on_the_results": {"notes": ["The zone's boundary is listed only where a wave doubles the cell. The softest mode there has 58% of its kinetic energy on Fe and 42% on Ir, and moves the atoms mostly across the wavevector. Ir moves furthest.", "The spectrum has no gap wider than 6 cm⁻¹.", "The forces are those of its calculated ferromagnetic order at 0 K."]}, "run_times": {"this_property": ["r²SCAN single point (16 atoms, 256 k-points, spin-polarised): 68 s on 4 vCPUs (Intel Xeon).", "r²SCAN single point, 17 runs (spin-polarised): from 60 s (16 atoms, 256 k-points) to 11 min (32 atoms, 128 k-points) on 16 vCPUs (Intel Xeon), summing to 85 min.", "phonopy, phonon spectrum and thermal properties from given force constants (16 atoms): 3 s on 4 vCPUs (AMD EPYC).", "phonopy, phonon density of states from given force constants (16 atoms): 2 s on 4 vCPUs (AMD EPYC).", "phonopy, phonon dispersion from given force constants (16 atoms): 2 s on 4 vCPUs (AMD EPYC).", "Together these used 23 vCPU-hours."]}}